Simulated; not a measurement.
{"formula": "ZnGa2O4", "space_group": "Fd-3m", "property": "the electronic and static permittivities, Born charges and optical vibrations at Γ", "method": {"name": "the dielectric response, starting from the crystal as relaxed in r²SCAN+rVV10", "program": "our DFT code", "run_in": "r²SCAN+rVV10", "as_run": ["Our DFT code calculated the response to a field by perturbation theory in r²SCAN, and the vibrations at Γ from displacements in r²SCAN+rVV10, for the relaxed crystal."], "by_quantity": ["birefringence: r²SCAN, of the electrons alone, at long wavelengths; in size", "electronic permittivity: r²SCAN", "refractive index: r²SCAN, of the electrons alone, at long wavelengths"], "in_general": "Perturbation theory gives the electronic permittivity and, except in most magnets, the Born charges. Where it can't take the ground state's functional, another stands in. Harmonic vibrations give the ions' part. Against measurements, r²SCAN's electronic permittivity was typically 5% off (HSE06's 2%), at worst 31% high or 66% low, and the top frequency 3%. Across 120 crystals, r²SCAN's static permittivity was typically 4% off below 20, and 21% above. Our DFT code gives the electrons' response and force constants. A repeat uses VASP. Our own scripts take slopes where runs give only forces or Berry phases, impose symmetry and sum rules, find the modes, and apply Gonze and Lee's formulas."}, "notes": ["Our DFT code calculated the response to a field by perturbation theory in r²SCAN, and the vibrations at Γ from displacements in r²SCAN+rVV10, for the relaxed crystal."], "values": {"electronic_permittivity": "3.83 (in r²SCAN)", "static_permittivity": 10.3, "refractive_index": "1.957 (in r²SCAN)", "birefringence": "0 (in r²SCAN)", "lowest_optical_vibration_at_Γ_in_cm⁻¹": 133, "highest_vibration_at_Γ_without_the_longitudinal_shift_in_cm⁻¹": 716, "highest_vibration_at_Γ_with_the_longitudinal_shift_in_cm⁻¹": 716}, "structure": {"origin_choice": 2, "cell": {"a": 8.307}, "sites": [["Zn", "8a", 0.125, 0.125, 0.125], ["Ga", "16d", 0.5, 0.5, 0.5], ["O", "32e", 0.2615, 0.2615, 0.2615]], "relaxed_in": "r²SCAN+rVV10", "starting_structure": "a calculated one from the Materials Project"}, "notes_on_the_results": {"notes": ["Electronic permittivity ε∞, with the ions held: 3.83. Well below the gap and above the vibrations, the mean gives a refractive index of 1.957.", "Born charges in e, as means over directions: Zn +2.23, Ga +3.09 (principal values +2.81, +2.81 and +3.64), O −2.10 (principal values −2.34, −1.98 and −1.98).", "Static permittivity, with the ions free and the cell held: 10.3. Of the 6.50 that the ions add to the mean, 4.65 comes from the vibration at 399 cm⁻¹ (kinetic energy 67% O and 32% Ga) and 1.14 from that at 334 cm⁻¹ (72% Ga and 19% Zn). The lowest vibration that adds 0.1 or more is at 175 cm⁻¹ (54% Zn and 37% Ga), and adds 0.31. The polar vibrations' mean frequency, weighted by what each adds and taken over inverse squares, is 358 cm⁻¹.", "Optical vibrations at Γ, without the longitudinal shift, in cm⁻¹: 133 (×3), 175* (×3), 185 (×3), 220 (×2), 334 (×3), 334* (×3), 370 (×2), 399* (×3), 407, 426 (×3), 470 (×3), 555 (×2), 566* (×3), 610 (×3), 702, 716. Those marked * are infrared-active. The lowest one's kinetic energy is 93% Ga, and the highest one's 100% O. With the field that a long polar wave brings, the polar vibrations reach 676 cm⁻¹ at most, so the highest frequency is still the 716 of one that isn't polar."]}, "run_times": {"this_calculation": ["Our DFT code, r²SCAN+rVV10 finite-difference Γ-point phonons with their ground state (14 atoms, 4×4×4 k-mesh): 49 s on 16 vCPUs (Intel Xeon).", "Our DFT code, r²SCAN DFPT permittivity and Born charges with their ground state (14 atoms, 4×4×4 k-mesh, 6×6×6 k-mesh for the field's response in a reduced basis): 1.8 min on 4 vCPUs (Intel Xeon).", "Together these used 20 vCPU-minutes."]}}